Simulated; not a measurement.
{"formula": "C10H15N9Zn", "space_group": "P-1", "property": "refractive index and optical absorption", "method": {"name": "r²SCAN+rVV10 by independent particles, moved to HSE06's gap, without excitons, local fields, phonons or spin–orbit coupling", "program": "dft", "known_error": "In our tests on three crystals of molecules or rare-gas atoms the refractive index was 6 to 9% too high, partly because their relaxed cells are denser than the measured ones."}, "notes": ["Local fields, which are strong in a molecule or a molecular ion, would lower the index most along its bonds, and can halve the birefringence.", "The onsets rest on HSE06's gap, which is too narrow in such crystals, and leave out excitons, which lower a real edge and so take back much of that error, or reverse it. In our two tests, that gap lay 0.3 and 0.4 eV above the measured edge of absorption.", "Coordinates of k are in the reciprocal axes of the conventional cell.", "The remaining notes are on the crystal's structure and ground state.", "r²SCAN makes azides too stable beside N₂. So an azide can seem stable though the real one would release energy by giving off N₂.", "In a crystal of molecules, the gap in r²SCAN+rVV10 was typically 35 to 45% narrower than by G₀W₀ in our tests."], "structure": {"cell": {"a": 7.035, "b": 9.254, "c": 11.385, "alpha": 70.69, "beta": 73.88, "gamma": 71.43}, "sites": [["Zn", "2i", 0.2208, 0.1031, 0.2691], ["C", "2i", 0.0286, 0.2212, 0.8989], ["C", "2i", 0.0176, 0.5963, 0.6785], ["C", "2i", 0.0609, 0.0075, 0.8159], ["C", "2i", 0.0838, 0.2082, 0.5123], ["C", "2i", 0.151, 0.0885, 0.8591], ["C", "2i", 0.1787, 0.8657, 0.7735], ["C", "2i", 0.1856, 0.666, 0.6794], ["C", "2i", 0.1781, 0.7343, 0.1042], ["C", "2i", 0.256, 0.8222, 0.149], ["C", "2i", 0.3229, 0.3445, 0.3598], ["N", "2i", 0.0887, 0.8057, 0.7257], ["N", "2i", 0.1492, 0.2801, 0.377], ["N", "2i", 0.1392, 0.9477, 0.1893], ["N", "2i", 0.3031, 0.4491, 0.961], ["N", "2i", 0.3418, 0.33, 0.0369], ["N", "2i", 0.3911, 0.2058, 0.1111], ["N", "2i", 0.4001, 0.9386, 0.3807], ["N", "2i", 0.4739, 0.8067, 0.3696], ["N", "2i", 0.4517, 0.322, 0.6365], ["H", "2i", 0.0354, 0.8513, 0.4735], ["H", "2i", 0.0481, 0.4579, 0.2239], ["H", "2i", 0.0248, 0.2976, 0.5662], ["H", "2i", 0.0928, 0.289, 0.9324], ["H", "2i", 0.0826, 0.5036, 0.6281], ["H", "2i", 0.2152, 0.1207, 0.5478], ["H", "2i", 0.2726, 0.7006, 0.5834], ["H", "2i", 0.2837, 0.4369, 0.4092], ["H", "2i", 0.2788, 0.634, 0.0707], ["H", "2i", 0.3122, 0.0451, 0.8629], ["H", "2i", 0.2906, 0.578, 0.7383], ["H", "2i", 0.3373, 0.8177, 0.7856], ["H", "2i", 0.376, 0.3942, 0.259], ["H", "2i", 0.4168, 0.7903, 0.1527], ["H", "2i", 0.445, 0.2482, 0.3984]], "relaxed_in": "r²SCAN+rVV10", "starting_structure": "a measured one from the Crystallography Open Database"}, "values": {"refractive_index_at_long_wavelengths": 1.79, "electronic_permittivity": 3.19, "refractive_index_at_589_nm": 1.84, "refractive_index_at_589_nm_by_polarisation": {"at 50° from c": 1.67, "at 31° from a": 1.77, "at 22° from b": 2.05}, "birefringence_at_long_wavelengths": 0.336, "birefringence_at_589_nm": 0.377, "abbe_number": 18, "onset_of_direct_absorption_at_1_per_μm_eV": 3.21, "onset_above_band_gap_eV": 0.04, "onset_of_direct_absorption_at_10_per_μm_eV": 3.74, "direct_absorption_at_589_nm_per_μm": 0, "efficiency_of_an_ideal_solar_cell_0.5_μm_thick_by_direct_absorption_percent": 2.7}, "ground_state": {"method": "r²SCAN+rVV10", "program": "dft", "energy_above_hull_meV_per_atom": 258, "magnetic_order": "none"}, "notes_on_the_results": {"notes": ["Every transition is moved up by 0.99 eV, which makes the least direct gap 3.19 eV, as in HSE06. That is also its band gap, to within 0.02 eV.", "The transition across r²SCAN+rVV10's least direct gap, at a point near k = (0.37, 0.11, 0.01), is weak: its Kane energy 2|p|²/m is 0.02 eV, as a mean over polarisations. The first transition at that point whose mean Kane energy is 1 eV or more lies 1.53 eV higher.", "Some polarisation reaches 1 per μm at 3.19 eV, and at 3.30 eV all of them do, a spread of 0.11 eV. The first polarisation lies at 30° from b and the last at 6° from c, 74° apart.", "Up to 10 eV, the mean ε₂, smoothed by 0.1 eV, has peaks of 0.67 at 3.7 eV, 4.5 at 4.8 eV, 6.3 at 6.8 eV and 1.5 at 8.0 eV.", "Sunlight (AM1.5G) offers 1.1 mA/cm² above the band gap of 3.17 eV, of which a film 500 nm thick on a mirror, with no reflection at its front, absorbs 1.0. With only the radiative loss of a perfect absorber with that gap, a film's efficiency would be 2.7%.", "The remaining notes are on the crystal's structure and ground state.", "Its volume ends 8% smaller than in the measured structure from which it began. The calculation leaves out thermal and zero-point expansion."]}, "run_times": {"this_property": ["HSE06 single point with band energies (70 atoms, 18 k-points, bands at 8 k-points): 81 s on 32 vCPUs (Intel Xeon).", "r²SCAN+rVV10 single point with independent-particle optics (70 atoms, 30 k-points, 274 bands, k·p interpolation between the k-points): 91 s on 16 vCPUs (Intel Xeon).", "r²SCAN+rVV10 single point with independent-particle optics (70 atoms, 30 k-points, 1 k-point for the optics, 89 empty bands): 88 s on 16 vCPUs (Intel Xeon).", "Together these used 91 vCPU-minutes."]}}